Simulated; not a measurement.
{"formula": "CsAg2NbBr8", "space_group": "P-1", "property": "orbital make-up of the electronic states", "method": {"name": "r²SCAN+rVV10, with Löwdin's projections of the states", "program": "our DFT code", "known_error": "In our tests on 61 crystals, our DFT code and VASP agreed within 0.05 eV on a centre and 1 point on a share nine times in ten, but another choice of orbitals often changes a share by 10 to 60% of itself, and typically moves a centre by 0.1 eV, or by 0.3 for an early metal's d and 0.7 for a metal's p."}, "notes": ["Our DFT code projects the states on free atoms' orbitals, made orthogonal by Löwdin's method, and our own script averages over energy, so counts and shares are approximate.", "A shell's centre is the mean energy of the middle 80% of its filled states, over all its element's atoms, and its marks are the means around their 10% and 90% points. Its count includes its share of the bonds, so a formally empty shell has one too.", "Energies are from the valence-band top, and states are counted down to −12 eV, or −17 for Cs 5p, Nb 4d and Br 4p. A shell may have gaps between its marks, so its centre is a mean and needn't be a level. Weight in a distant band can pull a mark far out, and the centre too.", "The shares of the highest filled and the lowest empty state are means over any states that are degenerate with them. Those within 0.3 eV can differ, since a flatter band nearby can outweigh that state.", "The rest of the states lies in shells that aren't named, such as most elements' outer s, or in no orbital, as between the atoms. Most metals' empty p shells aren't projected on, so their neighbours' counts and shares take in part of that weight.", "The empty d shell of Cs isn't projected on, so the other atoms' shares take in part of that weight.", "These states are calculated without spin–orbit coupling, which would split Br 4p and Cs 5p.", "The remaining notes are on the crystal's structure and ground state.", "r²SCAN+rVV10 puts Cu's and Ag's filled d levels too high, so such a compound's gap is typically 1 to 2 eV too narrow, and can close."], "structure": {"cell": {"a": 6.545, "b": 7.416, "c": 8.685, "alpha": 105.88, "beta": 99.84, "gamma": 87.73}, "sites": [["Cs", "1a", 0, 0, 0], ["Ag", "2i", 0.4606, 0.5107, 0.1843], ["Nb", "1g", 0, 0.5, 0.5], ["Br", "2i", 0.0392, 0.5176, 0.2152], ["Br", "2i", 0.1923, 0.8051, 0.6184], ["Br", "2i", 0.3342, 0.3162, 0.5181], ["Br", "2i", 0.519, 0.7901, 0.055]], "relaxed_in": "r²SCAN+rVV10", "starting_structure": "a calculated one from the Alexandria database"}, "values": {"filled_shells": {"Cs 5p": {"electrons_per_atom": 6.0, "centre_eV": -7.79, "lower_mark_eV": -7.9, "upper_mark_eV": -7.7}, "Ag 4d": {"electrons_per_atom": 9.9, "centre_eV": -2.74, "lower_mark_eV": -4.0, "upper_mark_eV": -1.1}, "Nb 4d": {"electrons_per_atom": 3.6, "centre_eV": null, "lower_mark_eV": null, "upper_mark_eV": -2.2}, "Br 4p": {"electrons_per_atom": 5.4, "centre_eV": -2.89, "lower_mark_eV": -4.7, "upper_mark_eV": -1.2}}, "shares_within_0.3_eV_of_the_valence_band_top_percent": {"Br 4p": 65, "Ag 4d": 28, "Nb 4d": 5, "the rest": 2}, "shares_within_0.3_eV_of_the_conduction_band_bottom_percent": {"Nb 4d": 66, "Br 4p": 27, "Ag 4d": 2, "the rest": 5}, "shares_of_the_highest_filled_state_percent": {"Br 4p": 69, "Ag 4d": 29, "the rest": 2}, "shares_of_the_lowest_empty_state_percent": {"Nb 4d": 71, "Br 4p": 19, "Ag 4d": 1, "the rest": 9}}, "ground_state": {"method": "r²SCAN+rVV10", "program": "our DFT code", "energy_above_hull_meV_per_atom": 79, "magnetic_order": "none"}, "notes_on_the_results": {"notes": ["Part of Nb 4d lies far down, among the s bands, which pull its lower mark down to −10.1 eV, and can pull its centre too, which comes out at −4.31 eV, so neither is given as a value.", "The highest energy at which Cs 5p holds most of the states is −7.69 eV, and the next band begins 2.40 eV above that."]}, "run_times": {"this_property": ["Our DFT code, r²SCAN+rVV10 single point with density of states (12 atoms, 80 k-points, 504-point k-mesh for the density of states): 89 s on 16 vCPUs (Intel Xeon)."]}}